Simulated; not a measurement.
{"material": "VRh on GaSb(001)", "family": "metallic compounds on III–V and II–VI semiconductors", "design": {"semiconductor": "GaSb", "face": "(001)", "contact": "VRh"}, "name": "VRh on GaSb(001)", "semiconductor": "GaSb", "semiconductor_face": "(001)", "contact": "VRh", "contact_structure": "relaxed from COD 1523175", "contact_space_group": "P4/mmm", "spin": "none, so any magnetic order is left out", "terminating_element": null, "segregated_element": null, "method": "Periodic cells of alternating semiconductor and contact, each with two interfaces and its own orientation of the contact, which takes the strain. The learned potential PET-MAD chose each cell's endings and arrangement. Our DFT code then relaxed all but the semiconductor's middle in r²SCAN (PAW, 480 eV). A barrier joins r²SCAN's Fermi level to the bulk's HSE06 band edges through the electrostatic potential in that middle, with spin–orbit coupling in the valence edge. It and the interface energy are means of the cell's two interfaces. The interface energy is against the bulk semiconductor and the strained contact, whose strain energy is the learned potential's, at the chemical potentials given, which are in the middle of any range that is left free, and against the pure element for any added atoms. That with no reservoir has each cell at the potentials that favour it least, of those that the two crystals allow. A relaxation has settled once its forces are under 0.12 eV/Å and the next step promises under 0.03 eV, or once they are under 0.35 eV/Å and two steps have gained under 0.03 eV.", "check_against_measurements": {"summary": "This method failed its comparison with measurements on such contacts. Against 47 published barriers of cleanly laid contacts on III–V crystals, nearly all pure metals and two on an antimony-covered face, it was 0.30 eV off (root mean square), and 0.19 eV too low on average. The difference between two contacts on one crystal was 0.22 eV off, which is worse than the 0.17 eV of predicting none, though the difference between two semiconductors under one metal did beat that. These compounds, the ordered alloys and interface energies are unchecked. So these values are this method's, and aren't known to be a real contact's.", "properties": {}}, "notes": ["every interface is clean and at 0 K; the search lets the outer 3 to 4 Å of each crystal mix, which for a reactive metal can take up most or all of the contact, as that may be only 11 Å thick", "the search is short and can miss the lowest arrangement, and the barriers have no image lowering or band bending", "the k-mesh is shifted to leave out the zone's centre, so states at a band's very edge aren't sampled; a negative barrier means that the Fermi level lies in the band, and its size is rough", "VASP supplied the band edges' small steps from the k-mesh to the true extrema, and the spin–orbit shift"], "caution": "Some of these results are doubtful; see the notes after them.", "electron_barrier_eV": 0.31, "hole_barrier_eV": 0.22, "hse06_band_gap_eV": 0.54, "interface_energy_J_per_m2": 0.37, "interface_energy_with_no_reservoir_J_per_m2": 0.98, "values_are": "means over the cells", "cells_without_a_result": 0, "barrier_standard_error_eV": 0.14, "barrier_standard_error_is": "from the 0.14 eV by which such a contact's cells usually scatter", "chemical_potentials_against_the_elements_eV": {"Ga": -0.23, "Sb": -0.23, "V": -0.4, "Rh": -0.4}, "cells": [{"contact_face": "(001)", "contact_strains_percent": [0.9, 0.9], "area_angstrom2": 37.6, "formula": "Ga18Rh26Sb16V20", "electron_barrier_eV": 0.31, "hole_barrier_eV": 0.22, "interface_energy_J_per_m2": 0.37, "rough_electron_barriers_at_the_semiconductors_upper_and_lower_faces_from_the_field_in_its_middle_eV": [0.42, 0.2], "k_mesh": [4, 4, 1], "largest_force_eV_per_angstrom": 0.106, "relaxation_settled": true, "thickest_mixed_layer_angstrom": 2.6, "contact_atoms": 46, "contact_atoms_over_3.6_angstrom_from_the_semiconductors": 28, "structure_from_the_learned_potential": {"lattice_angstrom": [[4.336, 4.336, 0.0], [-4.336, 4.336, 0.0], [3.118, -0.759, 40.754]], "species": ["V", "V", "V", "V", "V", "Rh", "Rh", "Rh", "Rh", "Rh", "Ga", "Ga", "Sb", "Sb", "Ga", "Ga", "Sb", "Sb", "Ga", "Ga", "Sb", "Sb", "Ga", "Ga", "Sb", "Sb", "Ga", "Ga", "Sb", "Sb", "Ga", "Ga", "Sb", "Sb", "Ga", "Ga", "Sb", "Sb", "Ga", "Ga", "Rh", "Sb", "Sb", "Rh", "Ga", "Ga", "Rh", "Rh", "Rh", "Rh", "V", "V", "V", "V", "V", "Rh", "Rh", "Rh", "Rh", "Rh", "V", "V", "V", "V", "V", "Rh", "Rh", "Rh", "Rh", "Rh", "V", "V", "V", "V", "V", "Rh", "Rh", "Rh", "Rh", "Rh"], "cartesian_positions_angstrom": [[-2.74, 3.118, -14.288], [3.458, 3.824, -14.268], [0.716, 4.969, -14.278], [-1.657, 5.653, -14.279], [-0.091, 2.315, -14.222], [1.676, 3.111, -12.648], [2.536, 5.706, -12.654], [-3.527, 4.874, -12.647], [-0.967, 3.973, -12.504], [-0.048, 6.582, -12.305], [3.504, 4.23, -10.856], [0.763, 4.574, -10.822], [-2.063, 5.881, -10.573], [-2.388, 2.838, -10.496], [0.13, 4.357, -8.465], [4.26, 4.301, -8.518], [0.006, 2.154, -6.956], [-0.004, 6.508, -6.906], [-2.168, 2.168, -5.366], [2.168, 2.168, -5.366], [-2.168, 4.336, -3.833], [2.168, 4.336, -3.833], [0.0, 0.0, -2.3], [0.0, 4.336, -2.3], [0.0, 2.168, -0.766], [0.0, 6.504, -0.766], [-2.168, 2.168, 0.766], [2.168, 2.168, 0.766], [-2.168, 4.336, 2.3], [2.168, 4.336, 2.3], [0.0, 0.0, 3.833], [0.0, 4.336, 3.833], [0.0, 2.168, 5.366], [0.0, 6.504, 5.366], [-2.192, 2.152, 6.909], [2.188, 2.168, 6.917], [2.132, 4.332, 8.449], [-2.049, 4.32, 8.438], [-0.048, 0.65, 9.868], [0.128, 4.099, 10.3], [-2.346, 4.215, 11.093], [-1.901, 6.632, 11.762], [1.591, 6.082, 11.717], [-0.152, 2.226, 11.856], [4.089, 4.169, 12.544], [-0.406, 3.997, 13.775], [-2.807, 4.968, 13.998], [0.456, 6.543, 14.062], [2.159, 3.263, 14.222], [-1.235, 1.519, 14.335], [4.04, 3.987, 15.773], [-2.162, 3.343, 15.831], [-1.26, 5.763, 15.858], [0.54, 2.292, 15.845], [1.163, 4.985, 15.869], [0.465, 6.696, 17.675], [-0.406, 4.08, 17.726], [-1.283, 1.465, 17.461], [2.202, 3.223, 17.551], [-3.006, 4.942, 17.693], [-1.31, 5.921, 19.38], [-2.092, 3.071, 19.388], [1.441, 4.925, 19.392], [0.428, 2.329, 19.392], [3.832, 4.172, 19.387], [0.458, 6.687, 21.089], [-0.409, 4.092, 21.078], [-1.276, 1.475, 21.337], [2.193, 3.224, 21.231], [-3.002, 4.939, 21.072], [-1.267, 5.759, 22.934], [-2.17, 3.343, 22.934], [1.164, 4.986, 22.938], [0.527, 2.347, 22.936], [4.037, 3.972, 22.944], [0.451, 6.687, 24.79], [-0.414, 4.095, 24.768], [-1.279, 1.478, 24.538], [2.193, 3.221, 24.645], [-3.002, 4.946, 24.789]]}, "structure_relaxed_in_r2scan": {"lattice_angstrom": [[4.336, 4.336, 0.0], [-4.336, 4.336, 0.0], [3.017, -0.862, 40.876]], "species": ["V", "V", "V", "V", "V", "Rh", "Rh", "Rh", "Rh", "Rh", "Ga", "Ga", "Sb", "Sb", "Ga", "Ga", "Sb", "Sb", "Ga", "Ga", "Sb", "Sb", "Ga", "Ga", "Sb", "Sb", "Ga", "Ga", "Sb", "Sb", "Ga", "Ga", "Sb", "Sb", "Ga", "Ga", "Sb", "Sb", "Ga", "Ga", "Rh", "Sb", "Sb", "Rh", "Ga", "Ga", "Rh", "Rh", "Rh", "Rh", "V", "V", "V", "V", "V", "Rh", "Rh", "Rh", "Rh", "Rh", "V", "V", "V", "V", "V", "Rh", "Rh", "Rh", "Rh", "Rh", "V", "V", "V", "V", "V", "Rh", "Rh", "Rh", "Rh", "Rh"], "cartesian_positions_angstrom": [[-2.726, 3.22, -14.295], [3.431, 3.985, -14.26], [0.829, 4.997, -14.264], [-1.76, 5.758, -14.295], [-0.087, 2.307, -14.232], [1.666, 3.186, -12.623], [2.537, 5.783, -12.564], [-3.506, 4.924, -12.558], [-0.955, 4.049, -12.592], [-0.067, 6.657, -12.359], [3.503, 4.333, -10.8], [0.696, 4.645, -10.831], [-2.043, 6.032, -10.552], [-2.419, 3.007, -10.541], [0.166, 4.341, -8.466], [4.152, 4.267, -8.447], [0.011, 2.149, -6.956], [-0.008, 6.473, -6.884], [-2.168, 2.168, -5.366], [2.168, 2.168, -5.366], [-2.168, 4.336, -3.833], [2.168, 4.336, -3.833], [0.0, 0.0, -2.3], [0.0, 4.336, -2.3], [0.0, 2.168, -0.766], [0.0, 6.504, -0.766], [-2.168, 2.168, 0.766], [2.168, 2.168, 0.766], [-2.168, 4.336, 2.3], [2.168, 4.336, 2.3], [0.0, 0.0, 3.833], [0.0, 4.336, 3.833], [0.0, 2.168, 5.366], [0.0, 6.504, 5.366], [-2.196, 2.156, 6.897], [2.193, 2.16, 6.909], [2.174, 4.335, 8.443], [-2.039, 4.315, 8.419], [0.029, 0.653, 9.806], [0.136, 4.063, 10.206], [-2.284, 4.166, 11.135], [-1.884, 6.626, 11.634], [1.566, 6.026, 11.743], [-0.091, 2.198, 11.774], [4.106, 4.102, 12.419], [-0.539, 4.0, 13.694], [-2.956, 4.931, 14.034], [0.347, 6.552, 14.097], [2.02, 3.216, 14.093], [-1.366, 1.485, 14.116], [3.863, 4.03, 15.704], [-2.273, 3.22, 15.786], [-1.386, 5.829, 15.839], [0.389, 2.26, 15.821], [1.222, 4.923, 15.866], [0.362, 6.664, 17.647], [-0.518, 4.046, 17.551], [-1.38, 1.445, 17.591], [2.097, 3.181, 17.624], [-3.126, 4.92, 17.652], [-1.377, 5.761, 19.403], [-2.197, 3.141, 19.41], [1.201, 4.895, 19.396], [0.349, 2.367, 19.386], [3.805, 4.097, 19.398], [0.354, 6.653, 21.173], [-0.51, 4.053, 21.245], [-1.375, 1.449, 21.226], [2.083, 3.185, 21.205], [-3.111, 4.917, 21.173], [-1.362, 5.812, 23.007], [-2.288, 3.24, 23.001], [1.247, 4.939, 23.006], [0.375, 2.276, 23.007], [3.812, 4.008, 22.998], [0.361, 6.661, 24.83], [-0.51, 4.053, 24.758], [-1.375, 1.457, 24.774], [2.087, 3.186, 24.803], [-3.111, 4.927, 24.809]]}}], "notes_on_the_results": {"notes": ["in its cell the two crystals have mixed, so the interface isn't abrupt: the barrier there is that of the mixed layer found, and not of the contact's own crystal and face, and the interface energy includes the heat of that reaction, as far as this thin cell and short search let it go", "the search could add or remove atoms at the chemical potentials given, as if from a reservoir, and the interface energy includes what that gained; had the two crystals been their only source, with pure elements left over, the same cells would give 0.98 J/m², or less if those elements reacted in turn", "the calculated gap is 0.2 to 0.4 eV narrower than the measured one"]}, "run_times": ["structure search with the learned potential PET-MAD (80 atoms): 756 s on 16 vCPUs (AMD EPYC).", "r²SCAN relaxation in our DFT code (80 atoms): 284 s on 16 vCPUs (Intel Xeon).", "r²SCAN single point in our DFT code (80 atoms): 429 s on 16 vCPUs (Intel Xeon)."]}